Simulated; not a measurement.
{"material": "Ag(001) on Si-ended Mo₅Si₃(110) (W₅Si₃ structure)", "family": "metal films on silicides and a germanide", "design": {"metal": "Ag(001)", "substrate": "Mo5Si3(110):Si"}, "interface": "Ag(001) on Si-ended Mo₅Si₃(110) (W₅Si₃ structure)", "metal_structure": "fcc", "model": "A clean film on a clean face, at 0 K. It is strained to a common cell with at least six of its atoms to a layer, and never to a smaller one or a multiple of that, even where the two lattices match, so it usually meets the face at many different sites. The work of adhesion is the work to part them, or twice the metal's surface energy if that is less. The contact angle follows from it by the Young–Dupré equation.", "method": "r²SCAN+rVV10 with PAW at 450 eV, in the DFT code. The learned potential PET-MAD searched for the face's reconstruction and the film's placing, and DFT relaxed the lowest that it found, with the ceramic's lower half held and the film's outer layers rigid. There is no dipole correction. Each material's crystal and surface energy, and an insulator's band edges, were calculated once beforehand, and aren't among this design's timed runs.", "check_against_measurements": {"summary": "No measurement of wetting was found for these crystals, so the values are unchecked. On insulating oxides and halides, the same method's changes were 0.73 J/m² off, against 0.84 for predicting none.", "properties": {}}, "known_limit": "The work to part is the strained film's, while the metal's surface energy is the unstrained one. The contact angle, the cap on the work of adhesion and any interface energy therefore mix the two, and may be biased where the strain changes the film's area by over 5%, as it does in this cell. The size of that bias wasn't calculated.", "warnings": ["This face's ending names its highest atoms, or an ionic crystal's highest cation, which needn't make up its whole outer plane."], "work_of_adhesion_J_per_m2": 2.07, "work_to_part_J_per_m2": 2.07, "work_to_part_before_sides_relax_J_per_m2": 2.3, "work_to_part_by_PET_MAD_J_per_m2": 1.6, "given_back_as_sides_relax_J_per_m2": {"film": 0.2, "ceramic": 0.03}, "contact_angle_degrees": 53, "metal_surface_energy_J_per_m2": 1.29, "ceramic_surface_energy_mean_of_both_faces_J_per_m2": 2.82, "first_layer_above_highest_ceramic_atom_angstrom": 1.79, "first_layer_to_nearest_ceramic_atom": {"Ag–Mo": {"least_angstrom": 2.87, "mean_angstrom": 3.24, "film_atoms": 17, "film_atoms_near_the_least": 9, "near_means_within_angstrom": 0.35}, "Ag–Si": {"least_angstrom": 2.41, "mean_angstrom": 2.67, "film_atoms": 17, "film_atoms_near_the_least": 14, "near_means_within_angstrom": 0.35}}, "in_the_top_angstrom_of_a_cell_of_the_bare_face": "3 Si", "area_angstrom2": 133.0, "film_principal_strains": [-0.0156, -0.0433], "angle_as_laid_between_film_shortest_in_plane_bond_and_face_shortest_repeat_degrees": 8.3, "k_mesh": [3, 2, 1], "crystals": ["Mo₅Si₃ is indexed in I4/mcm, with a = 9.626 Å, c = 4.884 Å, as DFT relaxed it. It started from the Crystallography Open Database's entry 1537674, which PET-MAD relaxed first."], "structure_relaxed_by_PET_MAD": {"cell_angstrom": [[-8.88, -4.597, 0.0], [2.284, -13.79, 0.0], [0.0, 0.0, 31.97]], "elements": ["Mo", "Mo", "Mo", "Mo", "Mo", "Mo", "Mo", "Mo", "Si", "Si", "Si", "Si", "Mo", "Mo", "Mo", "Mo", "Mo", "Mo", "Mo", "Mo", "Mo", "Mo", "Mo", "Mo", "Mo", "Mo", "Mo", "Mo", "Si", "Si", "Si", "Si", "Si", "Si", "Si", "Si", "Mo", "Mo", "Mo", "Mo", "Mo", "Mo", "Mo", "Mo", "Si", "Si", "Si", "Si", "Mo", "Mo", "Mo", "Mo", "Mo", "Mo", "Mo", "Mo", "Si", "Si", "Si", "Si", "Si", "Si", "Si", "Si", "Mo", "Mo", "Mo", "Mo", "Mo", "Mo", "Mo", "Mo", "Si", "Si", "Si", "Si", "Mo", "Mo", "Mo", "Mo", "Mo", "Mo", "Mo", "Mo", "Mo", "Mo", "Mo", "Mo", "Mo", "Mo", "Mo", "Mo", "Si", "Si", "Si", "Si", "Si", "Si", "Si", "Si", "Mo", "Mo", "Mo", "Mo", "Mo", "Mo", "Mo", "Mo", "Si", "Si", "Si", "Si", "Mo", "Mo", "Mo", "Mo", "Mo", "Mo", "Mo", "Mo", "Si", "Si", "Si", "Si", "Si", "Si", "Si", "Si", "Ag", "Ag", "Ag", "Ag", "Ag", "Ag", "Ag", "Ag", "Ag", "Ag", "Ag", "Ag", "Ag", "Ag", "Ag", "Ag", "Ag", "Ag", "Ag", "Ag", "Ag", "Ag", "Ag", "Ag", "Ag", "Ag", "Ag", "Ag", "Ag", "Ag", "Ag", "Ag", "Ag", "Ag", "Ag", "Ag", "Ag", "Ag", "Ag", "Ag", "Ag", "Ag", "Ag", "Ag", "Ag", "Ag", "Ag", "Ag", "Ag", "Ag", "Ag", "Ag", "Ag", "Ag", "Ag", "Ag", "Ag", "Ag", "Ag", "Ag", "Ag", "Ag", "Ag", "Ag", "Ag", "Ag", "Ag", "Ag"], "positions_angstrom": [[-6.159, -10.762, 5.73], [-4.51, -6.165, 5.73], [-2.861, -1.568, 5.73], [1.073, -10.762, 5.73], [0.387, -5.328, 5.73], [-6.845, -5.328, 5.73], [-2.911, -14.521, 5.73], [-1.262, -9.924, 5.73], [0.73, -8.045, 5.5], [-6.501, -8.045, 5.5], [-4.852, -3.448, 5.5], [-0.919, -12.642, 5.5], [-1.519, -7.238, 6.611], [0.13, -2.641, 6.611], [-4.817, -16.431, 6.611], [-3.168, -11.834, 6.611], [-5.902, -13.449, 6.611], [-4.253, -8.852, 6.611], [-2.604, -4.255, 6.611], [1.33, -13.449, 6.611], [1.137, -6.909, 7.953], [-6.094, -6.909, 7.953], [-4.445, -2.312, 7.953], [-0.512, -11.505, 7.953], [0.322, -9.181, 7.953], [-6.909, -9.181, 7.953], [-5.26, -4.584, 7.953], [-1.326, -13.777, 7.953], [-5.173, -11.116, 7.956], [-3.524, -6.519, 7.956], [-1.875, -1.922, 7.956], [-6.822, -15.712, 7.956], [-0.599, -4.974, 7.956], [-7.83, -4.974, 7.956], [-3.897, -14.167, 7.956], [-2.248, -9.57, 7.956], [-5.889, -13.452, 9.276], [-4.24, -8.856, 9.276], [-2.591, -4.259, 9.276], [1.343, -13.452, 9.276], [-1.532, -7.233, 9.277], [0.117, -2.636, 9.277], [-4.83, -16.427, 9.277], [-3.181, -11.83, 9.277], [0.73, -8.044, 10.231], [-6.501, -8.044, 10.231], [-4.852, -3.448, 10.231], [-0.919, -12.641, 10.231], [0.266, -5.284, 10.335], [-6.965, -5.284, 10.335], [-3.032, -14.478, 10.335], [-1.383, -9.881, 10.335], [-6.038, -10.805, 10.335], [-4.389, -6.208, 10.335], [-2.74, -1.611, 10.335], [1.194, -10.805, 10.335], [-4.535, -12.641, 11.35], [-2.886, -8.044, 11.35], [-1.237, -3.448, 11.35], [-6.184, -17.238, 11.35], [-3.71, -10.343, 11.35], [-2.061, -5.746, 11.35], [-0.412, -1.149, 11.35], [-5.359, -14.94, 11.35], [-6.872, -13.098, 12.369], [-5.226, -8.502, 12.375], [-3.581, -3.908, 12.364], [0.357, -13.099, 12.36], [-0.543, -7.59, 12.361], [-7.769, -7.59, 12.364], [-3.841, -16.783, 12.369], [-2.196, -12.186, 12.365], [-7.321, -10.341, 12.467], [-5.676, -5.752, 12.472], [-1.749, -14.947, 12.461], [-0.096, -10.348, 12.458], [-0.704, -4.937, 13.386], [-7.93, -4.935, 13.392], [-4.002, -14.13, 13.414], [-2.359, -9.534, 13.399], [-5.06, -11.156, 13.404], [-3.416, -6.561, 13.394], [-1.768, -1.961, 13.393], [-6.71, -15.75, 13.401], [0.32, -9.21, 14.766], [-6.911, -9.204, 14.797], [-5.268, -4.604, 14.791], [-1.331, -13.802, 14.763], [-7.733, -11.489, 14.771], [-6.084, -6.888, 14.803], [-2.154, -16.084, 14.781], [-0.505, -11.492, 14.764], [-5.985, -13.418, 14.789], [-4.346, -8.819, 14.799], [-2.696, -4.227, 14.764], [1.255, -13.418, 14.754], [-1.433, -7.277, 14.764], [0.226, -2.664, 14.761], [-4.724, -16.458, 14.784], [-3.081, -11.881, 14.787], [-5.11, -11.136, 16.138], [-3.468, -6.545, 16.134], [-1.798, -1.947, 16.112], [-6.75, -15.737, 16.134], [-0.662, -4.951, 16.088], [-7.888, -4.937, 16.129], [-3.968, -14.141, 16.163], [-2.311, -9.57, 16.117], [-7.334, -10.347, 17.201], [-5.675, -5.73, 17.232], [-1.728, -14.938, 17.154], [-0.095, -10.356, 17.166], [-0.505, -7.616, 17.11], [-7.775, -7.576, 17.136], [-3.831, -16.775, 17.169], [-2.155, -12.208, 17.166], [-6.906, -13.08, 17.156], [-5.248, -8.491, 17.213], [-3.597, -3.923, 17.142], [0.359, -13.091, 17.101], [-3.683, -10.345, 18.103], [-2.002, -5.804, 18.069], [-0.429, -1.148, 18.114], [-5.408, -14.893, 18.144], [-4.56, -12.601, 18.155], [-2.84, -8.066, 18.084], [-1.254, -3.487, 18.069], [-6.193, -17.232, 18.127], [-10.096, -13.611, 19.945], [-2.541, -11.454, 20.13], [-6.201, -12.442, 20.096], [-3.126, -14.123, 19.685], [-0.867, -15.707, 19.624], [-7.58, -14.919, 19.838], [-4.945, -16.162, 20.221], [-2.715, -17.829, 19.773], [-0.048, -18.657, 20.281], [-9.078, -17.471, 19.913], [-6.399, -18.474, 20.328], [-4.125, -20.222, 19.781], [-1.46, -21.13, 20.257], [-7.12, -21.092, 20.269], [-4.997, -22.798, 19.597], [-4.849, -9.913, 20.272], [-8.8, -11.221, 19.934], [-1.684, -6.962, 22.241], [-2.964, -9.399, 22.297], [-6.835, -10.555, 22.189], [-4.315, -11.852, 22.313], [-1.844, -13.235, 22.244], [-8.115, -13.012, 22.177], [-5.546, -14.283, 22.24], [-3.002, -15.665, 22.154], [-0.577, -16.958, 22.321], [-9.425, -15.413, 22.143], [-6.956, -16.637, 22.302], [-4.383, -18.031, 22.248], [-1.98, -19.364, 22.284], [-8.26, -19.128, 22.258], [-5.636, -20.443, 22.386], [-3.281, -21.858, 22.273], [-6.907, -22.956, 22.277], [-9.982, -13.46, 24.432], [-2.4, -11.297, 24.432], [-6.192, -12.378, 24.432], [-3.699, -13.73, 24.432], [-1.206, -15.082, 24.432], [-7.49, -14.812, 24.432], [-4.997, -16.164, 24.432], [-2.505, -17.516, 24.432], [-0.012, -18.868, 24.432], [-8.788, -17.246, 24.432], [-6.296, -18.598, 24.432], [-3.803, -19.95, 24.432], [-1.31, -21.302, 24.432], [-7.594, -21.031, 24.432], [-5.101, -22.383, 24.432], [-4.893, -9.945, 24.432], [-8.684, -11.026, 24.432], [-1.699, -6.97, 26.47], [-2.998, -9.404, 26.47], [-6.789, -10.486, 26.47], [-4.296, -11.838, 26.47], [-1.803, -13.19, 26.47], [-8.087, -12.919, 26.47], [-5.594, -14.271, 26.47], [-3.102, -15.623, 26.47], [-0.609, -16.975, 26.47], [-9.385, -15.353, 26.47], [-6.893, -16.705, 26.47], [-4.4, -18.057, 26.47], [-1.908, -19.409, 26.47], [-8.191, -19.138, 26.47], [-5.698, -20.49, 26.47], [-3.206, -21.842, 26.47], [-6.997, -22.924, 26.47]]}, "structure_relaxed_by_DFT": {"cell_angstrom": [[-8.88, -4.597, 0.0], [2.284, -13.79, 0.0], [0.0, 0.0, 31.97]], "elements": ["Mo", "Mo", "Mo", "Mo", "Mo", "Mo", "Mo", "Mo", "Si", "Si", "Si", "Si", "Mo", "Mo", "Mo", "Mo", "Mo", "Mo", "Mo", "Mo", "Mo", "Mo", "Mo", "Mo", "Mo", "Mo", "Mo", "Mo", "Si", "Si", "Si", "Si", "Si", "Si", "Si", "Si", "Mo", "Mo", "Mo", "Mo", "Mo", "Mo", "Mo", "Mo", "Si", "Si", "Si", "Si", "Mo", "Mo", "Mo", "Mo", "Mo", "Mo", "Mo", "Mo", "Si", "Si", "Si", "Si", "Si", "Si", "Si", "Si", "Mo", "Mo", "Mo", "Mo", "Mo", "Mo", "Mo", "Mo", "Si", "Si", "Si", "Si", "Mo", "Mo", "Mo", "Mo", "Mo", "Mo", "Mo", "Mo", "Mo", "Mo", "Mo", "Mo", "Mo", "Mo", "Mo", "Mo", "Si", "Si", "Si", "Si", "Si", "Si", "Si", "Si", "Mo", "Mo", "Mo", "Mo", "Mo", "Mo", "Mo", "Mo", "Si", "Si", "Si", "Si", "Mo", "Mo", "Mo", "Mo", "Mo", "Mo", "Mo", "Mo", "Si", "Si", "Si", "Si", "Si", "Si", "Si", "Si", "Ag", "Ag", "Ag", "Ag", "Ag", "Ag", "Ag", "Ag", "Ag", "Ag", "Ag", "Ag", "Ag", "Ag", "Ag", "Ag", "Ag", "Ag", "Ag", "Ag", "Ag", "Ag", "Ag", "Ag", "Ag", "Ag", "Ag", "Ag", "Ag", "Ag", "Ag", "Ag", "Ag", "Ag", "Ag", "Ag", "Ag", "Ag", "Ag", "Ag", "Ag", "Ag", "Ag", "Ag", "Ag", "Ag", "Ag", "Ag", "Ag", "Ag", "Ag", "Ag", "Ag", "Ag", "Ag", "Ag", "Ag", "Ag", "Ag", "Ag", "Ag", "Ag", "Ag", "Ag", "Ag", "Ag", "Ag", "Ag"], "positions_angstrom": [[-6.159, -10.762, 5.73], [-4.51, -6.165, 5.73], [-2.861, -1.568, 5.73], [1.073, -10.762, 5.73], [0.387, -5.328, 5.73], [-6.845, -5.328, 5.73], [-2.911, -14.521, 5.73], [-1.262, -9.924, 5.73], [0.73, -8.045, 5.5], [-6.501, -8.045, 5.5], [-4.852, -3.448, 5.5], [-0.919, -12.642, 5.5], [-1.519, -7.238, 6.611], [0.13, -2.641, 6.611], [-4.817, -16.431, 6.611], [-3.168, -11.834, 6.611], [-5.902, -13.449, 6.611], [-4.253, -8.852, 6.611], [-2.604, -4.255, 6.611], [1.33, -13.449, 6.611], [1.137, -6.909, 7.953], [-6.094, -6.909, 7.953], [-4.445, -2.312, 7.953], [-0.512, -11.505, 7.953], [0.322, -9.181, 7.953], [-6.909, -9.181, 7.953], [-5.26, -4.584, 7.953], [-1.326, -13.777, 7.953], [-5.173, -11.116, 7.956], [-3.524, -6.519, 7.956], [-1.875, -1.922, 7.956], [-6.822, -15.712, 7.956], [-0.599, -4.974, 7.956], [-7.83, -4.974, 7.956], [-3.897, -14.167, 7.956], [-2.248, -9.57, 7.956], [-5.889, -13.452, 9.276], [-4.24, -8.856, 9.276], [-2.591, -4.259, 9.276], [1.343, -13.452, 9.276], [-1.532, -7.233, 9.277], [0.117, -2.636, 9.277], [-4.83, -16.427, 9.277], [-3.181, -11.83, 9.277], [0.73, -8.044, 10.231], [-6.501, -8.044, 10.231], [-4.852, -3.448, 10.231], [-0.919, -12.641, 10.231], [0.266, -5.284, 10.335], [-6.965, -5.284, 10.335], [-3.032, -14.478, 10.335], [-1.383, -9.881, 10.335], [-6.038, -10.805, 10.335], [-4.389, -6.208, 10.335], [-2.74, -1.611, 10.335], [1.194, -10.805, 10.335], [-4.535, -12.641, 11.35], [-2.886, -8.044, 11.35], [-1.237, -3.448, 11.35], [-6.184, -17.238, 11.35], [-3.71, -10.343, 11.35], [-2.061, -5.746, 11.35], [-0.412, -1.149, 11.35], [-5.359, -14.94, 11.35], [-6.865, -13.1, 12.352], [-5.219, -8.507, 12.358], [-3.573, -3.91, 12.349], [0.363, -13.101, 12.344], [-0.552, -7.59, 12.347], [-7.78, -7.589, 12.35], [-3.85, -16.78, 12.351], [-2.204, -12.185, 12.348], [-7.32, -10.338, 12.478], [-5.676, -5.752, 12.482], [-1.75, -14.947, 12.472], [-0.095, -10.345, 12.469], [-0.711, -4.934, 13.382], [-7.935, -4.934, 13.387], [-4.012, -14.129, 13.411], [-2.37, -9.536, 13.396], [-5.055, -11.159, 13.403], [-3.413, -6.563, 13.393], [-1.764, -1.964, 13.388], [-6.704, -15.754, 13.397], [0.314, -9.212, 14.753], [-6.921, -9.203, 14.782], [-5.271, -4.609, 14.777], [-1.331, -13.807, 14.75], [-7.732, -11.489, 14.756], [-6.086, -6.887, 14.784], [-2.153, -16.088, 14.766], [-0.499, -11.495, 14.749], [-6.006, -13.42, 14.766], [-4.371, -8.818, 14.78], [-2.714, -4.223, 14.743], [1.239, -13.421, 14.73], [-1.42, -7.284, 14.74], [0.234, -2.668, 14.74], [-4.707, -16.463, 14.764], [-3.062, -11.892, 14.765], [-5.109, -11.146, 16.101], [-3.467, -6.552, 16.095], [-1.802, -1.957, 16.083], [-6.751, -15.742, 16.094], [-0.667, -4.967, 16.05], [-7.89, -4.939, 16.094], [-3.972, -14.133, 16.132], [-2.312, -9.573, 16.075], [-7.334, -10.355, 17.159], [-5.676, -5.735, 17.185], [-1.739, -14.949, 17.114], [-0.093, -10.361, 17.134], [-0.506, -7.626, 17.09], [-7.779, -7.587, 17.106], [-3.831, -16.781, 17.152], [-2.148, -12.217, 17.151], [-6.905, -13.084, 17.141], [-5.259, -8.494, 17.204], [-3.602, -3.93, 17.118], [0.35, -13.099, 17.069], [-3.683, -10.351, 18.064], [-2.0, -5.826, 18.051], [-0.424, -1.154, 18.084], [-5.418, -14.89, 18.118], [-4.564, -12.595, 18.149], [-2.843, -8.078, 18.052], [-1.254, -3.505, 18.043], [-6.199, -17.234, 18.098], [-10.108, -13.645, 19.886], [-2.562, -11.492, 20.075], [-6.238, -12.411, 20.052], [-3.06, -14.181, 19.563], [-0.817, -15.726, 19.551], [-7.606, -14.908, 19.778], [-4.956, -16.147, 20.176], [-2.727, -17.812, 19.756], [-0.044, -18.623, 20.227], [-9.065, -17.473, 19.884], [-6.359, -18.484, 20.286], [-4.103, -20.257, 19.705], [-1.441, -21.095, 20.203], [-7.09, -21.09, 20.217], [-5.004, -22.833, 19.561], [-4.835, -9.883, 20.218], [-8.836, -11.238, 19.903], [-1.704, -6.952, 22.194], [-2.956, -9.4, 22.222], [-6.837, -10.537, 22.126], [-4.328, -11.842, 22.24], [-1.846, -13.231, 22.185], [-8.126, -13.001, 22.121], [-5.561, -14.27, 22.178], [-3.025, -15.643, 22.104], [-0.594, -16.936, 22.253], [-9.428, -15.407, 22.072], [-6.962, -16.627, 22.223], [-4.384, -18.022, 22.205], [-1.976, -19.353, 22.221], [-8.252, -19.127, 22.193], [-5.628, -20.441, 22.325], [-3.267, -21.844, 22.209], [-6.919, -22.956, 22.214], [-9.986, -13.454, 24.344], [-2.404, -11.291, 24.344], [-6.195, -12.372, 24.344], [-3.702, -13.724, 24.344], [-1.21, -15.076, 24.344], [-7.493, -14.806, 24.344], [-5.001, -16.158, 24.344], [-2.508, -17.51, 24.344], [-0.015, -18.862, 24.344], [-8.792, -17.24, 24.344], [-6.299, -18.592, 24.344], [-3.806, -19.944, 24.344], [-1.314, -21.296, 24.344], [-7.597, -21.025, 24.344], [-5.105, -22.377, 24.344], [-4.896, -9.939, 24.344], [-8.688, -11.02, 24.344], [-1.703, -6.964, 26.381], [-3.001, -9.398, 26.381], [-6.792, -10.48, 26.381], [-4.299, -11.832, 26.381], [-1.807, -13.184, 26.381], [-8.09, -12.913, 26.381], [-5.598, -14.265, 26.381], [-3.105, -15.617, 26.381], [-0.612, -16.969, 26.381], [-9.389, -15.347, 26.381], [-6.896, -16.699, 26.381], [-4.404, -18.051, 26.381], [-1.911, -19.403, 26.381], [-8.194, -19.132, 26.381], [-5.702, -20.484, 26.381], [-3.209, -21.836, 26.381], [-7.0, -22.918, 26.381]]}, "run_times": ["search of a film's placings with PET-MAD (196 atoms): 188 s on 16 vCPUs (AMD EPYC).", "r²SCAN+rVV10 relaxation of a slab (196 atoms): 325 s on 60 vCPUs (AMD EPYC).", "r²SCAN+rVV10 relaxation of a slab, 4 runs (68 to 128 atoms): 45 to 841 s each on 16 vCPUs (AMD EPYC)."]}